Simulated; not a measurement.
{"formula": "BaPd2PtIn4", "space_group": "R-3m", "property": "Bader charges", "method": {"name": "r²SCAN, with Bader's analysis of the density", "program": "our DFT code", "known_error": "In our tests on over 100 crystals, our DFT code's and VASP's mean charges of an element differed by 0.01 e in the median, and by about 0.3 e at most, in perchlorates, where our DFT code's match a calculation with all the electrons."}, "notes": ["Sites are numbered by element in the order of the structure's list, and are given only where an element's atoms differ by 0.05 e or more.", "A Bader charge is not an oxidation state: in a salt it's usually smaller, and in an alloy it also counts how the atoms share the space.", "Our own script averages the atoms' charges, and gives any maximum of the density on a bond between two like atoms of a non-metal or metalloid to those atoms.", "Electrons between the atoms, as in an electride, count as an atom's unless the density has a maximum there.", "The values leave out spin–orbit coupling."], "values": {"mean_charges_e": {"Ba": 1.24, "Pd": -0.73, "Pt": -1.04, "In": 0.32}, "charges_of_unlike_sites_e": {"In1": 0.67, "In2": -0.03}, "mean_basin_volumes_Å3": {"Ba": 30.9, "Pd": 22.9, "Pt": 21.3, "In": 22.5}}, "structure": {"cell": {"a": 4.579, "c": 31.072}, "sites": [["Ba", "3a", 0, 0, 0], ["Pd", "6c", 0, 0, 0.2283], ["Pt", "3b", 0, 0, 0.5], ["In", "6c", 0, 0, 0.1348], ["In", "6c", 0, 0, 0.4087]], "relaxed_in": "r²SCAN", "starting_structure": "a calculated one from the Alexandria database"}, "ground_state": {"method": "r²SCAN", "program": "our DFT code", "energy_above_hull_meV_per_atom": 80, "magnetic_order": "none"}, "run_times": {"this_property": ["Our DFT code, r²SCAN single point with Bader charges (8 atoms, 578 k-points): 31 s on 4 vCPUs (AMD EPYC)."]}}